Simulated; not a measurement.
{"formula": "Ni3Pt", "space_group": "I4/mmm", "property": "surface energy and work function", "of": {"face": "(0 0 1)", "terminations": ["NiPt, with 2 Ni at 1.80 Å beneath it as cut", "2 Ni, with NiPt at 1.80 Å beneath it as cut"]}, "method": {"name": "r²SCAN on a slab", "program": "dft", "known_error": "In our r²SCAN tests on four faces of Fe and Ni, work functions were 0.25 to 1.0 eV too low, and Fe's mean surface energy matched measurement; other magnets' are untested."}, "notes": ["The slab was started in the crystal's magnetic order, and no other was tried at the face.", "The surface stress is rough: in our test on one face of a metal, it went from 0.8 to 1.9 N/m with the mesh and the thickness.", "The moments are sizes, for each element's outermost atoms, however deep those lie. Each is within a sphere whose radius is about 0.4 of its atom's shortest bond, so a change in that bond at the face changes the value by that alone.", "The cut breaks 30.4 Ni–Ni (2.56 Å) and 30.4 Ni–Pt (2.56 Å) bonds per nm², for the two new faces together.", "The slab's two sides differ, so its energy and stress are their means, and any pair of numbers is in the order of the terminations.", "The slab is bare and stoichiometric. A learned potential (PET-OMat) chose its cut and starting positions, from which r²SCAN relaxed it, with its middle held. A reconstruction may have been missed, and no other thickness was tried.", "The values leave out spin–orbit coupling.", "The remaining notes are on the crystal's structure and ground state.", "r²SCAN can give a metal moments that are too large, or that the real one lacks, and can choose the wrong order."], "values": {"mean_surface_energy_J_per_m2": 2.39, "work_function_eV": [5.27, 4.89], "mean_tensile_surface_stress_averaged_over_directions_N_per_m": 2.3, "outer_atoms_move_out_from_slab_middle_A": [{"Ni": -0.11, "Pt": -0.02}, {"Ni": -0.05}], "moment_within_spheres_of_topmost_atoms_μB": [{"Ni": 0.9, "Pt": 0.39}, {"Ni": 0.96, "Pt": 0.36}], "their_moment_within_spheres_in_the_crystal_μB": [{"Ni": 0.83, "Pt": 0.4}, {"Ni": 0.89, "Pt": 0.4}]}, "structure": {"cell": {"a": 3.629, "c": 7.211}, "sites": [["Ni", "2a", 0, 0, 0], ["Ni", "4d", 0, 0.5, 0.25], ["Pt", "2b", 0, 0, 0.5]], "relaxed_in": "r²SCAN", "starting_structure": "a calculated one from the Materials Project", "slab": {"atoms": 12, "thickness_A": 10.8, "surface_cell": {"a": 3.63, "b": 3.63, "gamma": 90.0}}}, "ground_state": {"method": "r²SCAN", "program": "dft", "energy_above_hull_meV_per_atom": 0, "magnetic_order": "ferromagnetic"}, "run_times": {"this_property": ["The learned potential PET-OMat, first guess at the structure, which DFT may not use (4 atoms): 10 s on 4 vCPUs (AMD EPYC).", "The learned potential PET-OMat, screening and relaxations of candidate slabs, 3 runs (at most 96 atoms): from 17 s (1 face) to 66 s (13 faces) on 16 vCPUs, summing to 1.9 min.", "r²SCAN relaxation in a fixed cell, 4 runs (spin-polarised, cell with vacuum): from 33 s (12 atoms, 100 k-points, 5 steps) to 2.4 min (32 atoms, 54 k-points, 4 steps) on 16 vCPUs (AMD EPYC), summing to 4.8 min.", "r²SCAN single point, 5 runs (spin-polarised): from 25 s (12 atoms, 225 k-points, cell with vacuum) to 4.1 min (32 atoms, 104 k-points, cell with vacuum) on 16 vCPUs (AMD EPYC), summing to 8.7 min.", "r²SCAN single point, 3 runs (4 atoms, spin-polarised): from 73 s (4,050 k-points) to 2.4 min (4,433 k-points) on 4 vCPUs (AMD EPYC), summing to 4.8 min.", "Together these used 4.4 vCPU-hours.", "These runs were for 4 cuts of its faces together."]}}